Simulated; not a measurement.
{"series": "Loss of OH from Ta(OH)Z4 as a radical, in the gas", "what_changes": "the ligand Z, which stays", "about": "These values are gathered from the members' own records, and the series may have further members that aren't given here. A pair of members is compared in the methods that have both. The methods disagree on it if two put it in opposite orders, each by more than any stated margin, and it's otherwise too close to tell if one is within that margin. Signs are counted likewise. A percentage is null where the mean size is within the margin. Agreement between methods doesn't show that they're right.", "quantities": [{"quantity": "the reaction's enthalpy at 298 K, in kJ/mol", "methods_and_checks": ["Single points, in Gaussian bases, on PBE0-D3(BJ) structures, with shared vibrational and spin–orbit terms. CCSD(T) is in a triple-zeta basis, with MP2's correction to quadruple zeta. A member may never have been made. The check that follows covers only the members that are marked as within it. On 30 measured transition metals' bond enthalpies (nearly all to F, Cl or methyl, and none of them to Zr or Hf), ωB97M-V is off by a mean of 18 kJ/mol (4.8%), and passes the marks that were set beforehand."], "members": [{"member": "TaF4(OH) (Z = F)", "ωB97M-V": 478.2, "PBE0-D3(BJ)": 470.3, "r²SCAN-D4": 480.1, "ωB97M(2)": 485.3, "CCSD(T)": 488.2}, {"member": "TaCl4(OH) (Z = Cl)", "ωB97M-V": 411.7, "PBE0-D3(BJ)": 410.6, "r²SCAN-D4": 423.4, "ωB97M(2)": 424.2, "CCSD(T)": 423.2}, {"member": "Ta(OH)5 (Z = OH, hydroxo)", "ωB97M-V": 465.9, "PBE0-D3(BJ)": 456.5, "r²SCAN-D4": 466.2, "ωB97M(2)": 475.1, "CCSD(T)": 477.5}], "agreement": {"margin": 4.0, "all methods": {"on_each_member's_sign": {"agree": 3, "disagree": 0}, "on_each_pair's_order": {"agree": 3, "disagree": 0}}, "PBE0-D3(BJ) against ωB97M-V": {"on_each_member's_sign": {"agree": 3, "disagree": 0}, "on_each_pair's_order": {"agree": 3, "disagree": 0}, "mean_difference": -6.13, "mean_absolute_difference_as_percent_of_the_mean_size": 1.4, "mean_absolute_difference_in_changes_between_members_as_percent_of_their_mean_size": 12.5}, "r²SCAN-D4 against ωB97M-V": {"on_each_member's_sign": {"agree": 3, "disagree": 0}, "on_each_pair's_order": {"agree": 3, "disagree": 0}, "mean_difference": 4.63, "mean_absolute_difference_as_percent_of_the_mean_size": 1.0, "mean_absolute_difference_in_changes_between_members_as_percent_of_their_mean_size": 17.1}, "ωB97M(2) against ωB97M-V": {"on_each_member's_sign": {"agree": 3, "disagree": 0}, "on_each_pair's_order": {"agree": 3, "disagree": 0}, "mean_difference": 9.6, "mean_absolute_difference_as_percent_of_the_mean_size": 2.1, "mean_absolute_difference_in_changes_between_members_as_percent_of_their_mean_size": 8.1}, "CCSD(T) against ωB97M-V": {"on_each_member's_sign": {"agree": 3, "disagree": 0}, "on_each_pair's_order": {"agree": 3, "disagree": 0}, "mean_difference": 11.0, "mean_absolute_difference_as_percent_of_the_mean_size": 2.4, "mean_absolute_difference_in_changes_between_members_as_percent_of_their_mean_size": 2.4}}}, {"quantity": "the length of the bond that breaks, in Å", "methods_and_checks": ["Relaxed in PBE0-D3(BJ), in the DFT code. On 33 measured gas-phase bond lengths, PBE0-D3(BJ) is off by a mean of 0.009 Å (0.5%), and passes the marks that were set beforehand."], "members": [{"member": "TaF4(OH) (Z = F)", "PBE0-D3(BJ)": 1.867}, {"member": "TaCl4(OH) (Z = Cl)", "PBE0-D3(BJ)": 1.865}, {"member": "Ta(OH)5 (Z = OH, hydroxo)", "PBE0-D3(BJ)": 1.938}]}]}